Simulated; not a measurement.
{"formula": "CaAu2Ga", "space_group": "P6_3/mmc", "property": "relaxed structure and formation energy", "method": {"name": "r²SCAN", "program": "our DFT code", "known_error": "On alloys and other crystals with few anions or none in our tests, it missed measured formation enthalpies by 0.05 eV per atom and volumes by 1.5% on average. Its competing phases and elements may have used any of our builds. Put on one zero, their energies agreed within 0.13 meV per atom in nine of ten, but about one magnetic run in fifty ended in another state."}, "notes": ["A learned potential took the relaxation's first steps, and DFT finished it. No distortion of lower symmetry was looked for, except any that an order of spins or orbitals brings, so the crystal may be unstable against one.", "The values with spin–orbit coupling rest on a further run, with no atom moved. All the others leave it out. In our tests on six compounds, our DFT code and VASP differed by 0.01 eV per atom on average in the coupling's effect on the formation energy.", "The hull is built from a list of measured and predicted phases of these elements, in the same method. Most of those were relaxed by a learned potential and then loosely by DFT, which in a few left the potential's cell as it was.", "In our tests the cohesive energies of 22 transition metals missed by 0.4 eV per atom on average, and a compound carries its elements' errors in proportion.", "The states at the Fermi level are averaged over about 0.1 eV.", "The formation energy is relative to fcc Ca, fcc Au and α-Ga."], "structure": {"cell": {"a": 4.515, "c": 9.311}, "sites": [["Ca", "2c", "1/3", "2/3", 0.25], ["Au", "4f", "1/3", "2/3", 0.5819], ["Ga", "2a", 0, 0, 0]], "relaxed_in": "r²SCAN", "before_relaxation": {"source": "a calculated one from the Alexandria database", "space_group": "P6_3/mmc", "cell": {"a": 4.588, "c": 9.313}, "sites": [["Ca", "2c", "1/3", "2/3", 0.25], ["Au", "4f", "1/3", "2/3", 0.584], ["Ga", "2a", 0, 0, 0]]}}, "values": {"formation_energy_eV_per_atom": -0.637, "energy_above_hull_meV_per_atom": 45, "cohesive_energy_eV_per_atom": 3.58, "band_gap_eV": 0.0, "states_at_fermi_level_per_eV_per_atom": 0.36, "unenhanced_sommerfeld_coefficient_mJ_per_K2_per_mol_of_atoms": 0.86, "density_g_per_cm3": 10.18, "volume_Å3_per_atom": 20.55, "magnetic_order": "none", "formation_energy_with_spin_orbit_eV_per_atom": -0.648, "band_gap_with_spin_orbit_eV": 0.0, "states_at_fermi_level_with_spin_orbit_per_eV_per_atom": 0.37, "dimensions_of_bonding": 3, "is_polar": false, "nearest_neighbours_Å": {"Au–Ga": 2.72, "Ca–Au": 3.04}, "neighbours": {"Ca": "8 Au (6 at 3.04 and 2 at 3.09 Å) and 6 Ga at 3.49 Å", "Au": "3 Ga at 2.72 Å, 4 Au (3 at 3.02 and 1 at 3.13 Å) and 4 Ca (3 at 3.04 and 1 at 3.09 Å)", "Ga": "6 Au at 2.72 Å and 6 Ca at 3.49 Å"}, "lowest_mixture_of_other_formulas": [{"formula": "CaAu3Ga", "space_group": "Pa-3", "share_of_atoms": 0.625, "formation_energy_eV_per_atom": -0.614, "structure_is_from": "the Materials Project"}, {"formula": "CaAuGa", "space_group": "Imm2", "share_of_atoms": 0.375, "formation_energy_eV_per_atom": -0.776, "structure_is_by_analogy": true}], "energy_above_that_mixture_meV_per_atom": 38}, "notes_on_the_results": {"notes": ["The crystal lies 45 meV per atom above another structure of this formula, one from OQMD in space group Pnma. That structure has a formation energy of −0.683 eV per atom and 20.3 Å³ per atom, and is listed with 16 atoms in its primitive cell. On its own mesh of k-points, that structure's gap is zero in r²SCAN.", "The CaAuGa in the mixture lies 7 meV per atom below a measured form, which is in space group Pnma (COD 1510615).", "The relaxed crystal is itself among the listed phases, one built by analogy with a form of MgAu₂Ga.", "No lower state came from starting with parallel or opposed spins."]}, "run_times": {"relaxation_and_ground_state": ["The learned potential PET-MAD, first guess at the structure, which DFT may not use (8 atoms): 18 s on 4 vCPUs (AMD EPYC).", "Our DFT code, r²SCAN single point, 8 runs: from 9 s (8 atoms, 256 k-points, light settings) to 43 s (16 atoms, 128 k-points, spin-polarised, light settings) on 4 vCPUs (Intel Xeon), summing to 2.5 min.", "Our DFT code, r²SCAN single point, 2 runs (16 atoms, 128 k-points, spin-polarised, light settings): 14 to 24 s each on 16 vCPUs (Intel Xeon).", "Our DFT code, r²SCAN relaxation (8 atoms, 256 k-points, 5 steps): 28 s on 4 vCPUs (Intel Xeon).", "Our DFT code, r²SCAN relaxation (8 atoms, 726 k-points, 6 steps): 13 s on 16 vCPUs (Intel Xeon).", "Our DFT code, r²SCAN single point with band energies (8 atoms, 405 k-points, bands at 128 k-points): 27 s on 4 vCPUs (Intel Xeon).", "Our DFT code, r²SCAN single point with density of states (8 atoms, 196 k-points, 1,568-point k-mesh for the density of states): 24 s on 4 vCPUs (Intel Xeon).", "Our DFT code, r²SCAN+SOC single point with density of states (8 atoms, 196 k-points, 1,568-point k-mesh for the density of states): 35 s on 16 vCPUs (Intel Xeon).", "Together these used 40 vCPU-minutes."]}}